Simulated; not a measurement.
{"formula": "TmPd2Sn", "space_group": "Fm-3m", "property": "phonon-limited electrical resistivity", "method": {"name": "Harmonic phonons and their coupling to the electrons by linear response in r²SCAN, without spin–orbit coupling, and then the Boltzmann equation, whose result our own script scales to the converged plasma energy", "program": "our DFT code", "known_error": "In our tests it gave 0.35 to 1.6 times the measured resistivities of 37 compounds, and typically 0.85 times, but no crystal in those tests has 4f moments."}, "notes": ["The mesh of phonons stands for a supercell 14 Å wide. The electrons' smearing of 0.4 eV, with which the phonons were calculated, can hide a weak charge-density wave. For the sums over the Fermi surface, the phonons and their coupling were interpolated onto a much denser mesh.", "The wire is a square one along an edge of the cubic cell, whose walls scatter every electron diffusely. Wires in other directions may differ: in our two tests on cubic metals, they gave up to 7% more in NiAl, and about twice as much in ReO₃.", "The 4f moments of Tm, which would scatter the carriers too, are left out.", "In our tests on 20 superconductors, λ in r²SCAN was typically 1.5 times the value inferred from experiment.", "The remaining notes are on the crystal's structure and ground state.", "Tm is calculated as trivalent, with its 4f electrons held in the core, so their moment and levels are left out. Its PAW file is pslibrary's, regenerated with an added f projector that was set by agreement with VASP.", "The ground state's values with spin–orbit coupling are our DFT code's without it, plus the changes that VASP finds in r²SCAN, since our DFT code can't add it with our PAW files that hold 4f electrons in the core."], "values": {"resistivity_300K_microohm_cm": 52, "resistivity_rise_300K_percent_per_K": 0.34, "resistivity_77K_microohm_cm": 12, "resistivity_of_8nm_wire_along_best_of_three_axes_300K_microohm_cm": 71, "current_weighted_mean_free_path_300K_nm": 3.5, "drude_lifetime_300K_fs": 4.2, "electronic_thermal_conductivity_by_wiedemann_franz_300K_W_per_m_K": 14, "plasma_energy_eV": 4.8, "root_mean_square_fermi_speed_1e6_m_per_s": 0.62, "states_of_both_spins_at_fermi_level_per_eV_per_atom": 0.42, "electron_phonon_coupling_lambda": 0.97, "transport_electron_phonon_coupling": 1.08, "phonon_energy_below_which_half_of_the_transport_coupling_lies_meV": 5.3, "phonon_energy_below_which_half_of_the_resistivity_at_77K_lies_meV": 5.2}, "structure": {"cell": {"a": 6.681}, "sites": [["Tm", "4a", 0, 0, 0], ["Pd", "8c", 0.25, 0.25, 0.25], ["Sn", "4b", 0.5, 0.5, 0.5]], "relaxed_in": "r²SCAN", "starting_structure": "a measured one from the Crystallography Open Database"}, "ground_state": {"method": "r²SCAN", "program": "our DFT code", "energy_above_hull_meV_per_atom": 0, "magnetic_order_without_4f_moments": "none"}, "notes_on_the_results": {"notes": ["In μΩ cm, the resistivity is 1207 times the transport coupling, λ_tr, over the square of the plasma energy in eV, times 0.99 for how fully 300 K excites the phonons, and times 0.90 for the rest: the current favours the states that scatter least, and the bands change within kT of the Fermi level. The rise with temperature and the value at 77 K are by Ziman's formula, which at 77 K lay 10 to 80% above the full Boltzmann equation in our tests.", "The mean free path isn't scaled to the converged plasma energy, and its convergence with the mesh for the Fermi surface wasn't checked. With an eighth of the points on the mesh for the Fermi surface, the resistivity comes out 1% lower, and the wire's differs by 1%. The full mesh's density of states is within 3% of the converged one. There were 2 runs, in which the phonons' mesh, the k-points and the Fermi surface's mesh stood for supercells of the following widths. At 12, 35 and 116 Å, the softest phonons depended much on their interpolation, and λ was 0.96. The run at 14, 43 and 113 Å gave this result. Since another run had very soft or imaginary phonons, the crystal may be nearly unstable, and the result is rougher than usual. At q = (0.5, 0.5, 0.5) in the reciprocal axes of the cell that is given, where a distortion would double the primitive cell, the phonons are merely interpolated, so an instability there could be missed."]}, "run_times": {"this_property": ["Our DFT code, r²SCAN single point (4 atoms, 5×5×5 k-mesh): 5 s on 4 vCPUs (Intel Xeon).", "Our DFT code, r²SCAN relaxation, 2 runs (4 atoms, 2 steps): 9 s (8×8×8 k-mesh) and 12 s (14×14×14 k-mesh) on 4 vCPUs (Intel Xeon).", "Our DFT code, r²SCAN DFPT electron–phonon coupling with its ground state, Boltzmann resistivity and Eliashberg equations, 2 runs (4 atoms): 18 min (9×9×9 k-mesh, 3×3×3 q-mesh, 24×24×24 fine k- and q-mesh) and 25 min (432 k-points, 16-point q-mesh, 16,000-point fine k- and q-mesh) on 16 vCPUs (Intel Xeon).", "Together these used 11 vCPU-hours."]}}